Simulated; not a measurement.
{"formula": "LaIn3", "space_group": "Pm-3m", "property": "relaxed structure and ground state", "method": {"name": "revPBE", "program": "dft", "in_general": "The crystal is relaxed with density functional theory in a plane-wave PAW code, using revPBE, a GGA functional, with spin. DFT starts from a learned potential's guess (PET-MAD or PET-OMat) where that lies near the starting structure, and from the starting structure too where the guess goes far. A few collinear magnetic orders are tried wherever a moment survives, and the relaxation keeps the starting symmetry unless such an order lowers it. All this is at 0 K, for perfectly ordered crystals, without zero-point energy, spin–orbit coupling, a Hubbard U or long-range dispersion forces."}, "structure": {"cell": {"a": 4.838}, "sites": [["La", "1a", 0, 0, 0], ["In", "3c", 0, 0.5, 0.5]], "relaxed_in": "revPBE", "starting_structure": "a calculated one from the Materials Project", "before_relaxation": {"space_group": "Pm-3m", "cell": {"a": 4.774}, "sites": [["La", "1a", 0, 0, 0], ["In", "3c", 0, 0.5, 0.5]]}}, "values": {"volume_Å3_per_atom": 28.3, "density_g_per_cm3": 7.09, "formation_energy_eV_per_atom": -0.471, "band_gap_eV": 0.0, "magnetic_order": "none"}, "notes_on_the_results": {"notes": ["Relaxed LaIn₃: space group Pm-3m, 4 atoms in the primitive cell, 28.30 Å³ per atom, 7.09 g/cm³", "Neighbours: La has 12 In at 3.42 Å [cuboctahedron]. In has 4 La at 3.42 Å and 8 In at 3.42 Å [cuboctahedron].", "Formation energy: −0.471 eV per atom, from double hcp La (space group P6_3/mmc) and tetragonal In (space group I4/mmm).", "Magnetism: no moments. No lower state came from starting with parallel or opposed spins.", "Band gap (revPBE): none, so it is a metal. The density of states at the Fermi level, averaged over about 0.1 eV, is 0.63 per eV per atom."]}, "run_times": {"this_calculation": ["revPBE single point, 9 runs: from 3 s (4 atoms, 250 k-points, spin-polarised, light settings) to 9 s (8 atoms, 216 k-points, spin-polarised, light settings) on 4 vCPUs, summing to 38 s.", "revPBE relaxation, 2 runs (4 atoms): 6 s (500 k-points, 5 steps) and 7 s (2,048 k-points, 4 steps) on 4 vCPUs (AMD EPYC).", "revPBE single point with band energies (4 atoms, 500 k-points, bands at 85 k-points): 5 s on 4 vCPUs (AMD EPYC).", "Together these used 3.7 vCPU-minutes."]}}